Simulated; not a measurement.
{"film": "amorphous InGaZnO₄", "defect": "one added H", "method": "Plane-wave PAW DFT in VASP 6.6.1, with the potentials In_d, Ga_d_GW, Zn, O and H, at 450 eV, in a periodic amorphous cell of about 72 metal atoms, made self-consistent at the one k-point (¼, ¼, ¼). Each run begins with a rough one in PBEsol, which in a charged cell gives a BRMIX warning, as it starts from neutral atoms. Every run is a single point at a structure that r²SCAN relaxed in our DFT code, in a cell that a learned potential had quenched. A defect's structure is a minimum from a search about one site. It needn't be the lowest there, nor its charge the stable one. The cell has one defect for about 100 O, and a uniform background cancels any charge. Its O are matched to the perfect film's by the least movement, which also names any vacant site, and a distance from the defect is from the nearest of that site and its H. r²SCAN and LAK are meta-GGAs, and HSE06 is a screened hybrid. A quadrupole coupling, as NMR sees it, is C_Q = eQV_zz/h, where V_zz is the largest principal value in size of the electric field gradient at the nucleus, with the atoms at rest and no spin. η is that tensor's asymmetry, from 0 to 1, and near 1 the sign of C_Q means little. Q is 2.85783 for ²H, −25.58 for ¹⁷O, 772 for ¹¹⁵In, 107 for ⁷¹Ga and 122 for ⁶⁷Zn, in mb (Pyykkö, Mol. Phys. 116, 1328, 2018), the last good to 8%. The cores are frozen, so their polarisation is left out. The atoms described are any H, any hydroxyl's O, the nearest metal to any H on metal and, where electrons are trapped, the nearby metal or pair of metals whose spheres gain most s electrons in r²SCAN. Beside an H, those must also match the metals that hold the electrons in our DFT code. If that leaves no O or no metal, the most changed one is added, which is that within 4 Å whose 1s level the defect moves most, up or down. In, Ga and Zn count as bonded to O within 2.65, 2.35 and 2.5 Å, and to H within 2.45, 2.2 and 2.25, and H to O within 1.3.", "film's_making": "The film is modelled by 8 cubic, periodic and stoichiometric cells of 168 atoms, with no surface and no hydrogen of their own. A learned potential cooled each from a melt, at 10 K/ps from 1,900 to 700 K, at no pressure. r²SCAN relaxed the cells to zero pressure, though a cube keeps a shear stress of about 1 GPa, and aged them: it put a vacancy (neutral, and +2) or a proton at each O, or a hydride beside each metal atom, relaxed, undid that and relaxed again, and kept any form that was over 0.04 eV lower with no O–O or metal–metal bond. A wider search can still find lower ones. A sputtered or ALD film isn't made so, and its structure may differ.", "known_errors": "Against PySCF's r²SCAN with all electrons in 11 small molecules, the gradients at In, Ga and Zn were on average 10 to 12% too small with the usual potentials, and 2 to 4% with semicore ones, which free the next s and p shells. With either they were about 4% too small at O, and 3% too large at H. In four cells of amorphous InGaZnO₄, semicore potentials raised In's by 10%, Ga's by 9% and Zn's by 4%. No value here is corrected for that. In five defects' cells with the usual potentials, a cutoff of 600 eV or four k-points moved an element's in r²SCAN by under 1% on average. No larger cell was tried, and no second code has repeated a film.", "lab_check": "Against seven measured couplings of Zn, Ga and O in crystalline oxides and hydroxides, r²SCAN's median miss was 20%, which misses our bar of 15%, LAK's 20% and HSE06's 18%. r²SCAN's were 20 to 26% too small at three Ga, 43% at the one Zn, and up to 17% too large at three O. With semicore potentials, which we tried afterwards, its median miss was 18%. We found none at In or H, or in a film.", "series": "Quadrupole couplings: added H atoms in amorphous InGaZnO₄", "cell": {"name": "cell 8, site 93", "atoms_with_no_defect": "In24 Ga24 Zn24 O96", "side_Å": 12.92, "film's_density_g/cm³": 5.84}, "charge": "+1", "hydrogen_is": "a hydroxyl", "atoms_within_4_Å_of_the_defect_or_described_below,_by_their_numbers_in_this_cell,_xyz_in_Å": "H 168: 0.00 0.00 0.00; O 127: -0.97 -0.05 -0.15; O 101: 1.93 0.24 -0.47; Ga 45: -1.92 -0.72 1.35; Ga 40: 1.48 -0.32 -2.16; In 11: -1.45 1.03 -1.96; Ga 42: 0.39 0.97 2.66; O 165: -0.22 2.38 1.66; O 141: -1.01 -0.25 2.83; O 119: 0.50 -1.86 -2.33; Zn 69: 2.85 -1.08 0.71; O 133: 2.07 0.21 2.35; O 74: 0.32 0.93 -3.00; O 83: 0.22 -3.07 0.82; Zn 59: 2.63 2.15 -0.44; O 144: -2.55 -2.43 1.22; In 16: 0.95 -3.54 -1.12; O 130: -3.59 0.09 1.39; O 120: -3.44 0.59 -1.67; Ga 24: -1.25 -2.41 -2.87; O 115: 2.72 -2.90 -0.15", "nuclei": [{"nucleus": "²H of atom 168", "is": "a hydroxyl's H", "neighbours_(and_how_many_O_each_metal_has)": "nearest O at 0.981 and 2.00 Å; its O has Ga at 1.90 Å (4 O), In at 2.17 Å (5 O)", "C_Q_MHz": {"r²SCAN": 0.247, "LAK": 0.246, "HSE06": 0.248}, "η": {"r²SCAN": 0.12, "LAK": 0.13, "HSE06": 0.12}}, {"nucleus": "¹⁷O of atom 127", "is": "a hydroxyl's O", "neighbours_(and_how_many_O_each_metal_has)": "Ga at 1.90 Å (4 O), In at 2.17 Å (5 O); H at 0.981 Å", "from_the_defect_Å": 0.98, "in_the_perfect_film": "Ga at 1.79 Å (4 O), In at 2.02 Å (5 O)", "moved_from_there_Å": 0.19, "in_the_perfect_film_in_r²SCAN": {"C_Q_MHz": -6.05, "η": 0.47}, "C_Q_MHz": {"r²SCAN": 7.81, "LAK": 7.53, "HSE06": 8.0}, "η": {"r²SCAN": 0.53, "LAK": 0.62, "HSE06": 0.5}}, {"nucleus": "⁷¹Ga of atom 45", "is": "the most changed metal within 4 Å", "neighbours": "O at 1.81, 1.82, 1.86 and 1.90 Å; nearest metal Zn at 3.09 Å", "from_the_defect_Å": 2.46, "in_the_perfect_film": "O at 1.79, 1.84, 1.86 and 1.90 Å; nearest metal Zn at 3.03 Å", "moved_from_there_Å": 0.15, "in_the_perfect_film_in_r²SCAN": {"C_Q_MHz": 19.1, "η": 0.48}, "C_Q_MHz": {"r²SCAN": -18.0, "LAK": -18.0, "HSE06": -18.6}, "η": {"r²SCAN": 0.31, "LAK": 0.33, "HSE06": 0.32}}], "other_atoms_within_4_Å": {"columns": "the atom (and its neighbours), its distance from the defect in Å, C_Q in MHz in the perfect film in r²SCAN, the same here in r²SCAN, LAK and HSE06, and η here in r²SCAN", "rows": ["O 101 (GaZn2) 2.00 6.32 4.25 3.94 4.36 0.45", "Ga 40 (4 O) 2.64 -19.3 19.0 19.1 19.7 0.67", "In 11 (5 O) 2.65 308 324 321 341 0.70", "Ga 42 (4 O) 2.86 11.9 -10.8 -10.7 -11.3 0.59", "O 165 (GaZn2) 2.91 5.23 5.01 4.72 5.16 0.50", "O 141 (InGa2) 3.02 4.66 4.66 4.35 4.85 0.50", "O 119 (InGa2) 3.02 -4.01 -4.43 -4.22 4.59 0.97", "Zn 69 (5 O) 3.13 30.7 29.6 30.4 30.0 0.44", "O 133 (GaZn3) 3.14 3.43 3.35 3.25 3.44 0.35", "O 74 (In3Ga) 3.16 3.43 3.61 3.36 3.76 0.37", "O 83 (InGaZn) 3.19 4.37 3.85 3.59 4.04 0.88", "Zn 59 (4 O) 3.43 24.6 20.8 21.3 21.1 0.36", "O 144 (Ga2Zn) 3.73 4.37 4.71 4.28 4.92 0.64", "In 16 (5 O) 3.83 233 209 207 224 0.89", "O 130 (Ga2Zn) 3.85 5.13 5.46 5.22 5.60 0.25", "O 120 (In2Ga) 3.87 5.67 5.86 5.41 6.12 0.30", "Ga 24 (4 O) 3.95 21.8 22.8 22.9 23.4 0.36", "O 115 (In3Zn) 3.98 -1.91 -2.04 -1.95 -2.09 0.37"]}, "run_times": ["r²SCAN ground state, with core levels and field gradients, in VASP, 2 runs (168 to 169 atoms): 492 to 632 s each on 16 vCPUs (AMD EPYC).", "LAK ground state, with core levels and field gradients, in VASP (169 atoms): 984 s on 16 vCPUs (AMD EPYC).", "HSE06 ground state, with core levels and field gradients, in VASP (169 atoms): 3,573 s on 16 vCPUs (AMD EPYC)."]}